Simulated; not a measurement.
{"formula": "CsHg2InI4", "space_group": "P1", "property": "electric field gradients and quadrupole couplings", "method": {"name": "r²SCAN+rVV10", "program": "dft", "known_error": "These runs use's own PAW data, which differ from the ground state's."}, "notes": ["The gradients are for atoms at rest. Vzz is the tensor's principal value of largest size. A coupling is the size of eQVzz/h, for the isotope's tabulated quadrupole moment Q (Stone, IAEA, INDC(NDS)-0833, 2021). A site's number counts its element's sites in the structure's order.", "Spin–orbit coupling is left out, which can move the gradients at and beside Hg, In and I. In our tests it moved some heavy elements' by next to nothing, and Bi's in Bi₂Se₃ by over half.", "The remaining notes are on the crystal's structure and ground state.", "The gap of a halide in r²SCAN+rVV10 is typically 25 to 35% too narrow, by our tests."], "caution": "Some of these results are doubtful; see the notes after them.", "values": {"sites": {"Cs": {"Vzz_1e21_V_per_m2": -1.93, "asymmetry": 0.54, "isotope": "133Cs", "quadrupole_coupling_size_MHz": 0.16, "highest_NQR_line_MHz": 0.033}, "Hg1": {"Vzz_1e21_V_per_m2": 3.66, "asymmetry": 0.99, "isotope": "201Hg", "quadrupole_coupling_size_MHz": 34.2, "highest_NQR_line_MHz": 19.7}, "Hg2": {"Vzz_1e21_V_per_m2": -2.96, "asymmetry": 0.29, "Vzz_axis": "towards a neighbouring Hg", "isotope": "201Hg", "quadrupole_coupling_size_MHz": 27.7, "highest_NQR_line_MHz": 14.1}, "In": {"Vzz_1e21_V_per_m2": -0.78, "asymmetry": 0.73, "isotope": "115In", "quadrupole_coupling_size_MHz": 14.6, "highest_NQR_line_MHz": 2.32}, "I1": {"Vzz_1e21_V_per_m2": 53.3, "asymmetry": 0.11, "isotope": "127I", "quadrupole_coupling_size_MHz": 887, "highest_NQR_line_MHz": 265}, "I2": {"Vzz_1e21_V_per_m2": 56.4, "asymmetry": 0.1, "isotope": "127I", "quadrupole_coupling_size_MHz": 938, "highest_NQR_line_MHz": 281}, "I3": {"Vzz_1e21_V_per_m2": 53.7, "asymmetry": 0.1, "isotope": "127I", "quadrupole_coupling_size_MHz": 893, "highest_NQR_line_MHz": 267}, "I4": {"Vzz_1e21_V_per_m2": 53.0, "asymmetry": 0.05, "isotope": "127I", "quadrupole_coupling_size_MHz": 881, "highest_NQR_line_MHz": 264}}}, "structure": {"cell": {"a": 7.221, "b": 7.189, "c": 7.078, "alpha": 101.24, "beta": 103.11, "gamma": 99.25}, "sites": [["Cs", "1a", 0, 0, 0], ["Hg", "1a", 0.3156, 0.5846, 0.1856], ["Hg", "1a", 0.4324, 0.8277, 0.6609], ["In", "1a", 0.8308, 0.3832, 0.5233], ["I", "1a", 0.1827, 0.2773, 0.5782], ["I", "1a", 0.5591, 1.1032, 0.2274], ["I", "1a", 0.7419, 0.433, 0.881], ["I", "1a", 0.8754, 0.74, 0.4399]], "relaxed_in": "r²SCAN+rVV10", "starting_structure": "a calculated one from the Alexandria database"}, "ground_state": {"method": "r²SCAN+rVV10", "program": "dft", "energy_above_hull_meV_per_atom": 89, "magnetic_order": "none"}, "notes_on_the_results": {"notes": ["We haven't compared a gradient at Hg1 and Hg2 with measurement, so the known error doesn't cover it.", "Where the asymmetry is near 1, Vzz's sign and axis say little.", "The remaining notes are on the crystal's structure and ground state.", "The crystal's relaxation moved far from the starting structure."]}, "run_times": {"this_property": ["r²SCAN+rVV10 single point with electric field gradients (8 atoms, 140 k-points): 95 s on 4 vCPUs (Intel Xeon)."]}}